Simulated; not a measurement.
{"formula": "Rb2TlTaO4", "space_group": "I-4", "property": "Bader charges", "method": {"name": "r²SCAN, with Bader's analysis of the density", "program": "our DFT code", "known_error": "In our tests on over 100 crystals, our DFT code's and VASP's mean charges of an element differed by 0.01 e in the median, and by about 0.3 e at most, in perchlorates, where our DFT code's match a calculation with all the electrons."}, "notes": ["A Bader charge is not an oxidation state: in a salt it's usually smaller, and in an alloy it also counts how the atoms share the space.", "Our own script averages the atoms' charges, and gives any maximum of the density on a bond between two like atoms of a non-metal or metalloid to those atoms.", "The values leave out spin–orbit coupling.", "The remaining notes are on the crystal's structure and ground state.", "In a wide-gap oxide of Ti, V, Nb, Ta, Mo or W, the gap in r²SCAN is typically 0 to 15% below the measured edge of absorption, by our tests.", "With spin–orbit coupling a gap in r²SCAN is usually too narrow, so it needn't be nearer the real one than the gap without."], "structure": {"cell": {"a": 6.815, "c": 7.648}, "sites": [["Rb", "2a", 0, 0, 0], ["Rb", "2c", 0, 0.5, 0.25], ["Tl", "2b", 0, 0, 0.5], ["Ta", "2d", 0, 0.5, 0.75], ["O", "8g", 0.1521, 0.3364, 0.6106]], "relaxed_in": "r²SCAN", "starting_structure": "a calculated one from the Alexandria database"}, "values": {"mean_charges_e": {"Rb": 0.86, "Tl": 0.73, "Ta": 2.73, "O": -1.29}, "mean_basin_volumes_Å3": {"Rb": 27.6, "Tl": 31.1, "Ta": 12.4, "O": 19.7}}, "ground_state": {"method": "r²SCAN", "program": "our DFT code", "energy_above_hull_meV_per_atom": 71, "magnetic_order": "none"}, "run_times": {"this_property": ["Our DFT code, r²SCAN single point with Bader charges (8 atoms, 6×6×6 k-mesh): 13 s on 4 vCPUs (Intel Xeon)."]}}